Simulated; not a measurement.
{"material": "amorphous HfSiO₄", "defect": "Ag in place of Hf", "method": "These results are calculated by density functional theory, in the hybrid HSE06 unless a key names another functional. The film is modelled by 6 periodic cells, with no surface, which were chosen from 8 for a low energy, a wide gap and few dangling bonds. First the learned potential PET-MAD-S 1.6 quenched them from the melt at about 70 K/ps, with springs to keep hot anions from pairing. r²SCAN then aged each by keeping whichever of over 100 local disturbances lowered it, and r²SCAN+rVV10 relaxed it to zero stress. Plain r²SCAN then relaxed its atoms once more. Each site is a random Hf atom of a cell. The film only relaxes about the defect, and isn't melted or annealed with it, so an impurity that was there during growth may be bonded otherwise. Our plane-wave PAW DFT code relaxed each charge at fixed volume and spin, first in r²SCAN (500 eV) from distorted starts and from the neighbouring charges' structures, and then in HSE06 (450 eV) from the best of those, at Γ. Spin–orbit coupling and zero-point motion are left out. Charged cells have Kumagai and Oba's correction, and vertical levels that of Gake et al., both in our own code, with the film's dielectric constants from perturbation theory in r²SCAN, at Γ in one to three of its cells.", "known_error": "In our tests, mostly on vacancies, H and main-group guests in oxides and nitrides, a site's thermodynamic level in HSE06 moved by 0.05 eV in VASP at the same structures (root mean square), by 0.2 in a cell four times as large, and by 0.2 with 60% more starts, which moved a mean of six sites by 0.1. Most hardly moved, and a few by 1 eV or more. Those starts moved HSE06's vertical levels by 0.4 eV, and formation energies in both HSE06 and r²SCAN by 0.2, apart from two sites in Si₃N₄. Where we compared them, HSE06's gaps of such cells lay from about 1.5 eV under measured ones (SiO₂ and AlN) to about 1 over (Nb₂O₅), so whether a level near an edge is in a real film's gap isn't settled.", "check_against_measurements": "In HSE06, eleven vertical levels in amorphous oxides were 0.9 eV from measured absorption, photoemission and detrapping energies (root mean square), which misses our bar of 0.6, though an absorption also has the attraction that these leave out. The error in a change was 1.2 eV, against 2.1 for predicting none. HSE06's thermodynamic levels in two silicate glasses failed against redox potentials in melts: under 80% of pairs were in order, and changes were worse than predicting none. A melt compensates each charge and these cells don't, and the errors follow the defect's charge, by about 1 eV for each unit.", "definitions": "A level is the Fermi level at which two relaxed charges are equal in energy, whatever barrier lies between them. A vertical level keeps the atoms of its first charge, and has no attraction between electron and hole. Each method's edges are its own highest filled and lowest empty levels of the same cell with nothing added. They can be tail states, and they and the film's own traps can lie on the miscoordinated atoms that a fast quench leaves. U is the level at which a charge gains an electron less that at which it loses one. It is given only at sites where every carrier is on or beside the defect, and the spin on the Ag changes in both steps with no bond between anions made or broken, so its mean needn't be the difference of the mean levels. A carrier counts as spread if under about half of it lies in a sphere of 15 atoms' volume. So small a cell can't hold a shallow, hydrogen-like state. A state with no unpaired electron is spin-restricted. Each method has its own state of each charge, which is the lowest that it found, except that one with a spread carrier has to be 0.7 eV lower to count, and one with a carrier trapped elsewhere 0.5 eV. Charges that weren't tried can be lower, as the film itself can trap further carriers. A bond is any contact within 0.45 Å of the covalent radii's sum that no third atom bridges at over 80°. Formation energies have the Fermi level at the method's own valence edge, and exchange atoms with fcc Ag and hcp Hf. They leave out what the glass itself gained, where undoing the defect shows a gain. If the Ag held all the change, its formal valence would be the charge plus 4. An atom's spin or share is that in its Voronoi cell.", "charges_tried": ["0", "−1", "−2", "−3"], "site": "3 of 6", "place_angstrom": [2.42, 6.29, 8.42], "bonds_of_the_Hf_that_was_there_in_r2scan": "O at 1.96, O at 2.01, O at 2.02, O at 2.03, O at 2.30, O at 2.31 Å", "the_host_cells_atoms_by_number_of_bonds_in_r2scan": {"Hf": {"5": 3, "6": 9, "7": 6}, "O": {"2": 35, "3": 35, "4": 2}, "Si": {"4": 18}}, "structure_before_relaxing_made_from_the_r2scan_host": {"lattice_angstrom": [[11.518, -0.113, 0.34], [-0.113, 11.461, 0.199], [0.34, 0.199, 11.289]], "positions_angstrom": {"Hf1": [7.66, 9.2, 2.18], "Hf2": [6.88, 6.23, 3.73], "Hf3": [9.66, 10.24, 7.6], "Hf4": [7.88, 3.55, 4.8], "Hf5": [10.28, 5.76, 9.98], "Hf6": [1.87, 8.16, 2.47], "Hf7": [10.61, 1.58, 5.61], "Hf8": [9.3, 8.92, 10.45], "Hf9": [7.27, 6.75, 11.38], "Hf10": [7.3, 0.22, 5.04], "Hf11": [2.53, 3.62, 5.85], "Hf12": [1.2, 1.51, 1.29], "Hf13": [11.29, 7.45, 7.28], "Hf14": [5.84, 5.38, 6.86], "Hf15": [1.48, 0.86, 7.5], "Hf16": [9.59, 0.59, 2.69], "Hf17": [4.98, 1.98, 6.75], "O18": [6.54, 9.59, 6.0], "O19": [5.34, 0.03, 6.17], "O20": [5.98, 5.49, 8.83], "O21": [7.21, 1.67, 10.68], "O22": [5.86, 9.75, 2.57], "O23": [10.62, 7.07, 11.47], "O24": [10.53, 7.1, 2.91], "O25": [0.44, 6.56, 8.76], "O26": [6.72, 6.99, 5.91], "O27": [11.37, 9.42, 6.47], "O28": [9.76, 3.47, 5.84], "O29": [6.53, 2.09, 5.36], "O30": [7.47, 4.14, 2.76], "O31": [2.27, 10.68, 8.38], "O32": [4.5, 3.94, 6.6], "O33": [4.78, 9.69, 8.24], "O34": [9.92, 5.5, 7.9], "O35": [4.1, 11.14, 3.84], "O36": [10.92, 6.75, 5.5], "O37": [9.6, 9.0, 1.24], "O38": [0.94, 3.48, 1.36], "O39": [8.79, 10.44, 9.35], "O40": [4.07, 6.64, 6.83], "O41": [8.59, 7.06, 9.86], "O42": [3.47, 5.2, 9.66], "O43": [3.64, 10.18, 10.57], "O44": [4.86, 0.98, 9.79], "O45": [3.94, 9.11, 5.83], "O46": [4.98, 6.28, 3.23], "O47": [0.95, 9.36, 3.75], "O48": [2.9, 8.11, 9.14], "O49": [2.88, 7.24, 4.4], "O50": [5.47, 6.03, 11.29], "O51": [6.28, 4.71, 4.91], "O52": [9.72, 2.86, 8.24], "O53": [4.51, 0.02, 1.01], "O54": [0.67, 8.42, 0.95], "O55": [7.76, 8.18, 4.07], "O56": [0.88, 2.35, 5.79], "O57": [3.36, 9.27, 2.07], "O58": [7.47, 6.99, 1.95], "O59": [11.11, 0.34, 1.5], "O60": [1.78, 7.71, 6.72], "O61": [3.01, 4.6, 4.2], "O62": [3.63, 1.87, 4.95], "O63": [3.06, 2.02, 7.4], "O64": [8.87, 5.54, 4.36], "O65": [5.37, 3.51, 10.48], "O66": [1.83, 4.95, 7.04], "O67": [8.08, 4.77, 0.2], "O68": [8.18, 10.69, 3.71], "O69": [2.5, 6.3, 2.16], "O70": [0.56, 1.94, 8.87], "O71": [9.82, 1.42, 10.4], "O72": [8.67, 0.18, 6.36], "O73": [10.49, 8.63, 8.75], "O74": [10.81, 3.91, 10.33], "O75": [2.63, 1.03, 11.13], "O76": [8.84, 8.62, 6.59], "O77": [10.95, 2.26, 3.45], "O78": [10.83, 11.32, 4.65], "O79": [7.52, 8.84, 11.43], "O80": [8.19, 11.25, 1.25], "O81": [11.07, 0.33, 7.19], "O82": [8.67, 1.66, 4.22], "O83": [1.79, 11.28, 5.4], "O84": [9.98, 4.26, 1.9], "O85": [8.54, 2.22, 1.32], "O86": [6.26, 2.34, 8.23], "O87": [11.47, 4.84, 3.86], "O88": [7.74, 4.32, 6.9], "O89": [2.12, 1.01, 2.9], "Si90": [3.19, 7.68, 5.93], "Si91": [7.57, 8.34, 5.68], "Si92": [10.4, 6.05, 4.17], "Si93": [11.27, 3.71, 2.73], "Si94": [9.3, 4.13, 7.3], "Si95": [10.69, 7.78, 1.45], "Si96": [8.47, 3.89, 1.51], "Si97": [5.95, 2.17, 9.79], "Si98": [3.33, 9.64, 9.08], "Si99": [4.42, 10.41, 2.42], "Si100": [5.05, 9.92, 6.68], "Si101": [5.02, 5.05, 10.07], "Si102": [3.41, 5.94, 3.43], "Si103": [0.46, 10.37, 4.87], "Si104": [4.0, 0.22, 10.91], "Si105": [8.57, 1.3, 11.39], "Si106": [2.99, 0.63, 4.18], "Si107": [10.66, 2.5, 9.55], "Ag108": [2.42, 6.29, 8.42]}}, "gap_in_hse06_ev": 6.04, "gap_in_r2scan_ev": 4.88, "levels": [{"charges": "0/−1", "above_valence_edge_in_hse06_ev": 1.42, "below_conduction_edge_in_hse06_ev": 4.62, "above_valence_edge_in_r2scan_ev": 0.66, "notes_on_hse06": ["Here the spin changes on the atoms beside the Ag, and hardly on the Ag itself."]}, {"charges": "−1/−2", "above_valence_edge_in_hse06_ev": 2.53, "below_conduction_edge_in_hse06_ev": 3.51, "above_valence_edge_in_r2scan_ev": 2.01}, {"charges": "−2/−3", "above_valence_edge_in_hse06_ev": 1.2, "below_conduction_edge_in_hse06_ev": 4.84, "above_valence_edge_in_r2scan_ev": 0.54}, {"charges": "−1/−3", "above_valence_edge_in_hse06_ev": 1.86, "below_conduction_edge_in_hse06_ev": 4.18, "above_valence_edge_in_r2scan_ev": 1.27}], "vertical_levels": [{"from_charge": "0", "to_charge": "−1", "above_valence_edge_in_hse06_ev": 2.88, "below_conduction_edge_in_hse06_ev": 3.16}, {"from_charge": "−1", "to_charge": "0", "above_valence_edge_in_hse06_ev": 0.23, "below_conduction_edge_in_hse06_ev": 5.81}, {"from_charge": "−1", "to_charge": "−2", "above_valence_edge_in_hse06_ev": 4.44, "below_conduction_edge_in_hse06_ev": 1.6}, {"from_charge": "−2", "to_charge": "−1", "above_valence_edge_in_hse06_ev": 0.73, "below_conduction_edge_in_hse06_ev": 5.3}, {"from_charge": "−2", "to_charge": "−3", "above_valence_edge_in_hse06_ev": 4.72, "below_conduction_edge_in_hse06_ev": 1.31}], "u_by_charge_in_hse06_ev": {"−2": -1.33}, "states_in_hse06": [{"charge": "0", "unpaired_electrons": 1, "carriers": "on or beside the defect", "lowest_of_the_charges_tried_at_fermi_levels": "below 1.42 eV", "formation_energy_in_r2scan_ev": 13.49, "bonds_of_the_added_Ag": "O at 1.93, O at 1.94, O at 1.99, O at 2.12, O at 2.47 Å", "atoms_with_most_spin": [{"atom": "O66", "spin": 0.9, "from_the_added_atom_angstrom": 2.0, "bonds": "Ag at 1.99, Hf at 2.13 Å"}], "other_minima": [{"uncorrected_energy_over_this_in_hse06_ev": 0.17, "unpaired_electrons": 1}, {"uncorrected_energy_over_this_in_hse06_ev": 0.35, "unpaired_electrons": 3}, {"uncorrected_energy_over_this_in_hse06_ev": 0.47, "unpaired_electrons": 1}, {"uncorrected_energy_over_this_in_hse06_ev": 0.63, "unpaired_electrons": 3}, {"uncorrected_energy_over_this_in_hse06_ev": 0.75, "unpaired_electrons": 3}], "unpaired_electrons_tried_in_either_method": [1, 3], "starts": {"HSE06": 7, "r²SCAN": 13}, "largest_force_ev_per_angstrom": 0.02, "relaxed_positions_of_atoms_that_moved_over_0.15_angstrom": {"Hf11": [2.61, 3.49, 5.79], "Hf13": [11.42, 7.56, 7.3], "O20": [5.79, 5.53, 8.77], "O21": [7.16, 1.75, 10.79], "O25": [0.14, 6.42, 8.47], "O26": [6.97, 6.87, 5.97], "O33": [4.72, 9.48, 8.22], "O34": [9.43, 5.19, 8.14], "O40": [4.33, 6.65, 6.42], "O42": [3.33, 5.27, 9.89], "O48": [2.87, 8.04, 9.52], "O52": [9.74, 2.57, 8.12], "O60": [1.97, 7.63, 6.87], "O63": [3.1, 1.85, 7.33], "O66": [2.24, 4.78, 7.45], "O70": [0.54, 1.79, 8.91], "O73": [10.61, 8.77, 8.75], "O74": [10.73, 3.77, 10.26], "O88": [7.56, 4.02, 6.84], "Si94": [9.1, 3.87, 7.36], "Si107": [10.63, 2.35, 9.51], "Ag108": [2.61, 6.42, 8.5]}}, {"charge": "−1", "unpaired_electrons": 0, "carriers": "on or beside the defect", "lowest_of_the_charges_tried_at_fermi_levels": "above 1.42 eV and below 1.86 eV", "formation_energy_in_r2scan_ev": 14.15, "correction_included_in_hse06_ev": 0.28, "bonds_of_the_added_Ag": "O at 1.95, O at 1.96, O at 1.97, O at 2.14, O at 2.46 Å", "other_minima": [{"uncorrected_energy_over_this_in_hse06_ev": 0.08, "unpaired_electrons": 0}, {"uncorrected_energy_over_this_in_hse06_ev": 0.55, "unpaired_electrons": 2, "carriers": "some trapped elsewhere in the film"}], "unpaired_electrons_tried_in_either_method": [0, 2], "starts": {"HSE06": 3, "r²SCAN": 26}, "largest_force_ev_per_angstrom": 0.032, "relaxed_positions_of_atoms_that_moved_over_0.15_angstrom": {"Hf13": [11.42, 7.56, 7.31], "O25": [0.1, 6.53, 8.56], "O26": [6.98, 6.86, 5.94], "O33": [4.73, 9.51, 8.22], "O34": [9.47, 5.19, 8.12], "O40": [4.34, 6.67, 6.42], "O48": [2.89, 8.02, 9.46], "O52": [9.74, 2.57, 8.13], "O60": [1.94, 7.67, 6.84], "O66": [2.03, 4.89, 7.29], "O70": [0.54, 1.77, 8.91], "O73": [10.61, 8.81, 8.75], "O74": [10.73, 3.76, 10.26], "O88": [7.59, 4.03, 6.84], "Si94": [9.12, 3.87, 7.35], "Si107": [10.63, 2.35, 9.51], "Ag108": [2.55, 6.38, 8.43]}}, {"charge": "−2", "unpaired_electrons": 1, "carriers": "on or beside the defect", "formation_energy_in_r2scan_ev": 16.16, "correction_included_in_hse06_ev": 0.81, "bonds_of_the_added_Ag": "O at 2.00, O at 2.08, O at 2.09 Å", "atoms_with_most_spin": [{"atom": "Ag108", "spin": 0.5}, {"atom": "O42", "spin": 0.25, "from_the_added_atom_angstrom": 2.1, "bonds": "Si at 1.59, Ag at 2.08 Å"}, {"atom": "O48", "spin": 0.14, "from_the_added_atom_angstrom": 2.0, "bonds": "Si at 1.57, Ag at 2.00 Å"}], "other_minima": [{"uncorrected_energy_over_this_in_hse06_ev": 0.26, "unpaired_electrons": 1}], "unpaired_electrons_tried_in_either_method": [1], "starts": {"HSE06": 2, "r²SCAN": 18}, "largest_force_ev_per_angstrom": 0.023, "relaxed_positions_of_atoms_that_moved_over_0.15_angstrom": {"Hf3": [9.98, 9.82, 7.49], "Hf5": [10.23, 5.52, 10.16], "Hf7": [10.52, 1.45, 5.84], "Hf8": [9.56, 8.73, 10.38], "Hf10": [7.4, 0.18, 5.16], "Hf11": [2.43, 3.68, 5.95], "Hf13": [11.79, 6.58, 7.47], "Hf14": [5.73, 5.48, 6.76], "O20": [5.94, 6.03, 8.64], "O21": [7.06, 1.8, 10.8], "O23": [10.54, 6.97, 11.61], "O24": [10.51, 7.12, 3.07], "O25": [0.46, 6.09, 9.13], "O26": [6.8, 6.94, 5.77], "O27": [11.45, 9.37, 6.17], "O31": [2.46, 10.74, 8.39], "O33": [4.83, 9.48, 8.12], "O34": [9.96, 5.21, 8.08], "O36": [10.92, 6.55, 5.66], "O39": [9.13, 10.2, 9.27], "O40": [4.21, 6.64, 6.38], "O43": [4.39, 11.02, 10.13], "O44": [4.45, 2.09, 10.55], "O47": [1.02, 9.62, 3.45], "O48": [3.22, 8.7, 10.09], "O49": [2.7, 7.33, 4.36], "O50": [5.43, 6.49, 11.14], "O52": [9.76, 2.55, 8.1], "O53": [4.62, 0.19, 1.09], "O54": [0.66, 8.21, 0.95], "O57": [3.42, 9.36, 1.89], "O60": [1.9, 7.81, 6.89], "O65": [5.88, 4.12, 10.25], "O66": [1.34, 5.06, 6.71], "O70": [0.48, 1.72, 8.98], "O71": [9.57, 1.19, 10.32], "O72": [8.84, 0.06, 6.39], "O73": [10.74, 8.28, 8.65], "O74": [10.54, 3.58, 10.37], "O75": [2.5, 0.68, 11.34], "O77": [10.9, 2.27, 3.2], "O79": [7.72, 8.83, 11.36], "O81": [11.18, 0.14, 7.23], "O86": [5.97, 2.15, 8.41], "O88": [7.75, 4.19, 6.97], "O89": [2.14, 1.19, 2.9], "Si94": [9.3, 3.95, 7.34], "Si97": [5.87, 2.55, 9.96], "Si98": [3.64, 9.93, 9.19], "Si101": [5.06, 5.5, 9.9], "Si103": [0.52, 10.44, 4.72], "Si104": [4.06, 0.62, 11.05], "Si105": [8.43, 1.29, 11.43], "Si107": [10.54, 2.22, 9.54], "Ag108": [2.25, 6.98, 9.77]}}, {"charge": "−3", "unpaired_electrons": 0, "carriers": "on or beside the defect", "lowest_of_the_charges_tried_at_fermi_levels": "above 1.86 eV", "formation_energy_in_r2scan_ev": 16.7, "correction_included_in_hse06_ev": 1.03, "bonds_of_the_added_Ag": "O at 2.29, O at 2.38, O at 2.51 Å", "unpaired_electrons_tried_in_either_method": [0, 2], "starts": {"HSE06": 1, "r²SCAN": 24}, "largest_force_ev_per_angstrom": 0.024, "relaxed_positions_of_atoms_that_moved_over_0.15_angstrom": {"Hf1": [7.4, 9.26, 2.43], "Hf2": [6.62, 6.14, 3.52], "Hf3": [10.41, 9.76, 7.19], "Hf4": [8.04, 3.55, 4.68], "Hf5": [9.86, 5.38, 9.86], "Hf6": [2.05, 8.5, 1.13], "Hf7": [10.85, 1.4, 5.5], "Hf8": [10.93, 8.41, 10.06], "Hf9": [8.03, 7.57, 11.38], "Hf10": [7.52, 0.2, 5.42], "Hf11": [2.48, 3.73, 5.59], "Hf12": [1.04, 1.73, 1.36], "Hf13": [11.96, 6.38, 7.43], "Hf15": [1.48, 0.86, 7.72], "Hf16": [9.45, 0.23, 2.7], "O18": [6.59, 9.46, 6.54], "O19": [5.46, -0.01, 6.44], "O20": [7.93, 5.06, 9.26], "O21": [6.88, 1.38, 10.47], "O22": [5.51, 9.57, 2.53], "O23": [9.99, 8.03, 12.0], "O24": [10.42, 7.34, 3.12], "O25": [0.11, 6.49, 9.3], "O26": [7.19, 6.87, 6.87], "O27": [11.62, 9.18, 5.61], "O28": [9.89, 3.25, 5.77], "O29": [6.69, 2.05, 5.42], "O30": [7.28, 4.3, 2.66], "O31": [2.07, 10.55, 8.7], "O32": [4.33, 3.9, 6.41], "O33": [4.52, 9.44, 8.33], "O34": [10.23, 5.02, 7.84], "O35": [4.33, 11.46, 3.76], "O36": [11.04, 6.49, 5.68], "O37": [9.54, 9.69, 2.39], "O38": [0.66, 3.65, 1.2], "O39": [10.26, 10.03, 9.22], "O40": [4.64, 6.66, 6.13], "O41": [9.21, 7.4, 9.74], "O42": [5.33, 5.47, 8.75], "O43": [4.18, 11.02, 10.26], "O44": [4.38, 2.16, 10.36], "O46": [4.74, 6.24, 3.03], "O47": [0.55, 9.38, 2.6], "O48": [3.02, 8.7, 10.45], "O49": [2.79, 7.4, 4.4], "O50": [6.38, 6.57, 10.87], "O52": [9.62, 2.51, 8.2], "O53": [4.65, 0.37, 1.03], "O54": [0.23, 8.74, 0.34], "O55": [7.11, 7.93, 4.46], "O56": [1.01, 2.32, 6.04], "O57": [3.06, 9.9, 1.92], "O58": [7.45, 7.24, 2.09], "O59": [10.82, 0.83, 1.46], "O60": [2.29, 7.49, 7.02], "O61": [2.68, 4.81, 3.93], "O62": [3.47, 1.81, 5.07], "O63": [3.27, 1.61, 7.69], "O65": [6.12, 3.92, 10.68], "O66": [1.63, 4.91, 6.83], "O67": [8.64, 5.24, 0.5], "O68": [7.72, 10.65, 3.99], "O69": [2.41, 6.76, 1.94], "O70": [0.34, 1.7, 9.03], "O71": [9.46, 1.15, 10.41], "O72": [9.22, 0.16, 6.35], "O73": [11.38, 8.23, 8.04], "O74": [10.53, 3.59, 10.4], "O75": [2.41, 0.88, 11.33], "O76": [8.96, 8.76, 6.27], "O77": [11.55, 2.39, 3.71], "O78": [10.9, 11.29, 4.27], "O79": [7.58, 9.39, 11.74], "O80": [7.79, 11.63, 1.55], "O81": [11.68, -0.03, 6.79], "O82": [8.84, 1.56, 4.16], "O83": [1.88, 11.04, 4.43], "O84": [9.65, 3.62, 2.44], "O85": [7.96, 2.65, 0.76], "O86": [5.98, 2.56, 8.31], "O87": [11.43, 5.08, 3.63], "O88": [7.86, 4.11, 6.75], "O89": [2.5, 1.57, 2.67], "Si90": [3.41, 7.66, 5.88], "Si91": [7.52, 8.17, 6.02], "Si92": [10.39, 6.18, 4.25], "Si94": [9.37, 3.79, 7.24], "Si95": [10.57, 8.49, 1.96], "Si97": [5.88, 2.52, 9.92], "Si98": [3.37, 9.92, 9.41], "Si99": [4.4, 10.68, 2.35], "Si100": [5.05, 9.87, 6.86], "Si101": [6.47, 5.3, 9.9], "Si102": [3.15, 6.23, 3.31], "Si103": [0.52, 10.19, 4.06], "Si104": [3.99, 0.77, 11.05], "Si105": [8.2, 1.38, 11.39], "Si106": [3.07, 0.76, 3.92], "Si107": [10.4, 2.2, 9.63], "Ag108": [3.42, 6.71, 8.97]}}]}